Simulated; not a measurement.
{"formula": "KB6", "space_group": "Pm-3m", "property": "relaxed structure and ground state", "method": {"name": "RPBE", "program": "dft", "in_general": "The crystal is relaxed with density functional theory in a plane-wave PAW code, using RPBE, a GGA functional, with spin. DFT starts from a learned potential's guess (PET-MAD or PET-OMat) where that lies near the starting structure, and from the starting structure too where the guess goes far. A few collinear magnetic orders are tried wherever a moment survives, and the relaxation keeps the starting symmetry unless such an order lowers it. All this is at 0 K, for perfectly ordered crystals, without zero-point energy, spin–orbit coupling, a Hubbard U or long-range dispersion forces."}, "structure": {"cell": {"a": 4.258}, "sites": [["K", "1a", 0, 0, 0], ["B", "6f", 0.1993, 0.5, 0.5]], "relaxed_in": "RPBE", "starting_structure": "a calculated one from the Materials Project", "before_relaxation": {"space_group": "Pm-3m", "cell": {"a": 4.212}, "sites": [["K", "1a", 0, 0, 0], ["B", "6f", 0.1989, 0.5, 0.5]]}}, "values": {"volume_Å3_per_atom": 11.03, "density_g_per_cm3": 2.24, "formation_energy_eV_per_atom": -0.027, "band_gap_eV": 0.0, "magnetic_order": "none"}, "notes_on_the_results": {"notes": ["Relaxed KB₆: space group Pm-3m, 7 atoms in the primitive cell, 11.03 Å³ per atom, 2.24 g/cm³", "Neighbours: K has 24 B at 3.13 Å. B has 5 B (1 at 1.70 and 4 at 1.81 Å) and 4 K at 3.13 Å.", "Formation energy: −0.027 eV per atom, from bcc K (space group Im-3m) and α-rhombohedral B (space group R-3m).", "Magnetism: no moments survive from a start with parallel spins.", "Band gap (RPBE): none, so it is a metal. The density of states at the Fermi level, averaged over about 0.1 eV, is 0.19 per eV per atom."]}, "run_times": {"this_calculation": ["RPBE single point, 4 runs (7 atoms): from 3 s (128 k-points, spin-polarised) to 5 s (500 k-points, spin-polarised, light settings) on 4 vCPUs (AMD EPYC), summing to 17 s.", "RPBE relaxation (7 atoms, 500 k-points, 6 steps): 5 s on 4 vCPUs (AMD EPYC).", "RPBE single point with band energies (7 atoms, 9×9×9 k-mesh, bands at 118 k-points): 6 s on 4 vCPUs (AMD EPYC).", "Together these used 1.9 vCPU-minutes."]}}